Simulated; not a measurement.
{"formula": "SrI3", "space_group": "P-1", "property": "band gap", "method": {"name": "HSE06, without phonons or spin–orbit coupling, but for the values that name the coupling", "program": "dft", "known_error": "In our tests on 150 semiconductors to which it gave 1 to 4 eV, HSE06 missed the measured gap by 0.3 eV on average, and was up to about 1 eV too narrow in ionic ones."}, "notes": ["The change that spin–orbit coupling makes to the gap is from HSE06 made self-consistent with it.", "In our tests on 16 gaps under 4 eV, HSE06 with the coupling was 0.2 eV narrower than measured on average, and it can be 1 eV narrower in an ionic crystal.", "Coordinates of k are in the reciprocal axes of the conventional cell."], "values": {"band_gap_eV": 1.92, "gap_type": "indirect, but nearly direct", "valence_top_at": "zone-boundary point k = (0.5, 0.5, −0.5)", "conduction_bottom_at": "zone-boundary point k = (0.5, 0, 0)", "least_direct_gap_eV": 1.95, "least_direct_gap_at": "zone-boundary point k = (0.5, 0.5, −0.5)", "band_gap_with_spin_orbit_eV": 1.85, "least_direct_gap_with_spin_orbit_eV": 1.87}, "structure": {"cell": {"a": 6.181, "b": 8.008, "c": 8.413, "alpha": 114.99, "beta": 111.05, "gamma": 93.33}, "sites": [["Sr", "2i", 0.1098, 0.3269, 0.223], ["I", "2i", 0.0644, 0.9243, 0.2462], ["I", "2i", 0.3301, 0.709, 0.6404], ["I", "2i", 0.385, 0.6336, 0.0993]], "relaxed_in": "r²SCAN+rVV10", "starting_structure": "a calculated one from the Alexandria database"}, "ground_state": {"method": "r²SCAN+rVV10", "program": "dft", "energy_above_hull_meV_per_atom": 51, "band_gap_eV": 1.53, "band_gap_with_spin_orbit_eV": 1.46, "magnetic_order": "none"}, "run_times": {"this_property": ["HSE06 single point with band energies, 2 runs (8 atoms): 19 s (12 k-points, bands at 2 k-points) and 43 s (36 k-points, bands at 10 k-points) on 16 vCPUs (Intel Xeon).", "HSE06+SOC single point with band energies (8 atoms, 12 k-points, bands at 2 k-points): 2.1 min on 16 vCPUs (Intel Xeon).", "Together these used 51 vCPU-minutes."]}}